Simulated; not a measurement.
{"material": "amorphous HfMgO₃ on GaN", "family": "amorphous insulators on GaN and silicon carbide", "design": {"channel": "GaN", "host": "Mg", "guest": "Hf", "share": 0.5, "nitrogen": 0}, "what": "one cell of amorphous HfMgO₃", "formula": "Hf22Mg22O66", "method": "Quenched from the melt with the learned potential PET-MAD, which also gave the vibrations, and relaxed with its cell in r²SCAN (our DFT code). The gap with vibrations is from one snapshot, so its difference from the gap at rest is noisy. A gap is at Γ. It passes over one filled level for every 20 anions, and up to as many empty ones that are spread over fewer than ten atoms. The optical permittivity is from r²SCAN in VASP.", "check_against_measurements": {"summary": "Barriers for holes were compared with 18 photoemission values from three groups, mostly of simple oxides on GaN. A change of insulator within one group's values was 0.63 eV off, against 1.03 eV for predicting no change, but among the metal oxides alone it was hardly better than predicting no change. Barriers for electrons failed the same check (1.6 eV off, no better than no change), and oxynitrides, the interface's own dipole and the other properties are unchecked.", "properties": {"barrier for holes": {"bar": "missed, with an error in a change of 0.63 eV, where 0.5 was allowed and predicting no change gives 1.03", "least_change_taken_as_resolved": "0.65 eV"}}, "failed": {"barrier for electrons": "an error in a change of 1.63 eV, against a bar of 0.50 and 1.60 for predicting no change"}}, "known_limit": "Against 12 measured cases on GaN and SiC, ten of this method's conduction edges were within about 0.8 eV, as often high as low. MgO's was about 3 eV too low, and that of an oxide of Al and Ti 1.5 eV too high. So a change in the barrier for electrons between insulators was no better than predicting none.", "caveats": ["By our own rule, a cell is partly crystallised if its cations' strongest Bragg peak is over half a perfect crystal's. Glassy ones have 0.15 to 0.4 of it, and some lie between.", "The hybrid's gaps of these glasses can miss those of real films by about 2 eV either way. Silica's is 9.9 eV against a measured 8.9 (Afanas'ev and Stesmans, 2000), and MgO's barriers on GaN are 2.3 eV for holes and 0.1 for electrons, against a measured 1.2 and 2.8 (Supardan and colleagues, 2019)."], "quench_ps": 13.8, "partly_crystallised": false, "density_g_cm3": 6.991, "optical_permittivity_zz": 3.63, "gap_ev": {"r2scan": 4.486, "hse06": 5.504, "dielectric_dependent_pbe0": 6.486, "dielectric_dependent_pbe0_with_vibrations": 6.155}, "cations": {"Hf": {"anions_around": 6.227, "median_bond_angstrom": 2.112}, "Mg": {"anions_around": 4.909, "median_bond_angstrom": 2.039}}, "largest_force_left_ev_angstrom": 0.063, "structure_from_learned_potential": {"lattice_angstrom": [[10.96, 0.0, 0.0], [0.0, 10.96, 0.0], [0.0, 0.0, 10.96]], "sites_fractional": [["O", 0.1832, 0.2519, 0.9611], ["O", 0.4103, 0.8521, 0.7297], ["O", 0.9454, 0.9792, 0.7573], ["Mg", 0.6522, 0.7961, 0.2455], ["O", 0.5728, 0.0015, 0.8356], ["Hf", 0.8858, 0.9288, 0.0986], ["O", 0.6935, 0.9495, 0.1497], ["O", 0.0992, 0.5252, 0.0212], ["O", 0.9306, 0.5877, 0.5912], ["Mg", 0.7013, 0.4367, 0.8942], ["O", 0.528, 0.1778, 0.3816], ["Hf", 0.6882, 0.7552, 0.5043], ["O", 0.4458, 0.4319, 0.9851], ["O", 0.4891, 0.1189, 0.6163], ["Hf", 0.4981, 0.6085, 0.0593], ["O", 0.9209, 0.2641, 0.9904], ["Hf", 0.3869, 0.0356, 0.7585], ["Mg", 0.5896, 0.1942, 0.7873], ["Hf", 0.25, 0.2372, 0.2854], ["Hf", 0.7741, 0.1774, 0.0399], ["Hf", 0.2976, 0.7649, 0.6209], ["O", 0.3177, 0.3537, 0.6562], ["O", 0.2988, 0.198, 0.4559], ["Hf", 0.8795, 0.169, 0.594], ["O", 0.0436, 0.9787, 0.0097], ["O", 0.558, 0.3516, 0.6852], ["O", 0.7706, 0.8614, 0.3768], ["O", 0.387, 0.4378, 0.4202], ["O", 0.9868, 0.9144, 0.2529], ["O", 0.8912, 0.1052, 0.1695], ["O", 0.3147, 0.5862, 0.0996], ["Hf", 0.017, 0.3948, 0.3329], ["O", 0.2814, 0.9857, 0.9156], ["O", 0.0778, 0.2253, 0.3609], ["O", 0.459, 0.7677, 0.9588], ["O", 0.5788, 0.4796, 0.1882], ["Mg", 0.1515, 0.6345, 0.1656], ["Mg", 0.9507, 0.4342, 0.9558], ["Mg", 0.7993, 0.6779, 0.9908], ["O", 0.171, 0.7699, 0.9104], ["Mg", 0.9884, 0.8916, 0.5947], ["O", 0.7092, 0.6327, 0.3451], ["O", 0.0432, 0.2432, 0.6547], ["O", 0.8296, 0.8097, 0.6362], ["O", 0.2637, 0.4623, 0.8579], ["Mg", 0.1411, 0.9471, 0.1919], ["O", 0.7788, 0.0072, 0.9483], ["Hf", 0.5923, 0.902, 0.9956], ["Mg", 0.5303, 0.719, 0.7818], ["O", 0.6569, 0.2154, 0.1789], ["O", 0.0317, 0.5946, 0.3036], ["O", 0.2091, 0.0946, 0.7192], ["O", 0.576, 0.5645, 0.8698], ["Mg", 0.7038, 0.43, 0.6015], ["Hf", 0.5917, 0.0341, 0.4828], ["O", 0.6718, 0.6149, 0.6222], ["Mg", 0.5586, 0.067, 0.2196], ["Hf", 0.7566, 0.9448, 0.7594], ["Hf", 0.1165, 0.9408, 0.8362], ["O", 0.8056, 0.4567, 0.7547], ["O", 0.6496, 0.2744, 0.9397], ["O", 0.1706, 0.6169, 0.66], ["Mg", 0.3343, 0.13, 0.019], ["Mg", 0.7617, 0.5175, 0.1992], ["O", 0.2631, 0.6677, 0.4492], ["Mg", 0.2764, 0.4963, 0.5508], ["O", 0.3706, 0.2742, 0.1422], ["O", 0.9442, 0.6549, 0.8643], ["O", 0.7106, 0.7812, 0.8467], ["Mg", 0.1447, 0.1396, 0.5333], ["Hf", 0.1842, 0.2884, 0.7775], ["O", 0.0519, 0.4251, 0.7988], ["O", 0.8474, 0.3834, 0.2776], ["Hf", 0.122, 0.6024, 0.8464], ["O", 0.9857, 0.0472, 0.5073], ["O", 0.7415, 0.1252, 0.7025], ["O", 0.4798, 0.6893, 0.2378], ["Hf", 0.076, 0.6357, 0.4865], ["Hf", 0.3745, 0.8015, 0.3495], ["Mg", 0.9179, 0.7559, 0.3055], ["Hf", 0.8248, 0.6413, 0.7253], ["Hf", 0.4395, 0.4551, 0.7895], ["Hf", 0.5335, 0.5451, 0.3605], ["O", 0.8472, 0.3335, 0.5321], ["O", 0.4658, 0.0046, 0.0789], ["O", 0.6286, 0.9022, 0.6054], ["Mg", 0.9712, 0.4165, 0.6389], ["Hf", 0.4557, 0.2894, 0.5171], ["O", 0.7561, 0.1158, 0.4441], ["O", 0.0995, 0.4445, 0.4911], ["Mg", 0.54, 0.3237, 0.0951], ["O", 0.5237, 0.9285, 0.3422], ["O", 0.4074, 0.196, 0.8502], ["O", 0.2016, 0.1066, 0.1692], ["O", 0.1647, 0.3886, 0.2131], ["Hf", 0.2649, 0.4152, 0.0445], ["Mg", 0.7146, 0.276, 0.3488], ["O", 0.5064, 0.7066, 0.4646], ["O", 0.32, 0.8966, 0.4928], ["O", 0.613, 0.3967, 0.4475], ["Mg", 0.0514, 0.1626, 0.0633], ["O", 0.007, 0.7909, 0.4551], ["O", 0.2518, 0.8129, 0.1982], ["Mg", 0.8868, 0.0199, 0.3547], ["Mg", 0.3067, 0.8326, 0.0151], ["O", 0.4053, 0.6047, 0.6912], ["O", 0.6478, 0.7246, 0.0786], ["O", 0.7992, 0.5041, 0.0251], ["O", 0.1447, 0.8521, 0.677], ["O", 0.8845, 0.7491, 0.126]]}, "structure_after_r2scan": {"lattice_angstrom": [[10.931, 0.031, 0.321], [0.031, 11.025, -0.219], [0.321, -0.219, 10.888]], "sites_fractional": [["O", 0.181, 0.2532, 0.9628], ["O", 0.4122, 0.8429, 0.7313], ["O", 0.9498, 0.9677, 0.7628], ["Mg", 0.6416, 0.7961, 0.2505], ["O", 0.5776, 0.0003, 0.839], ["Hf", 0.8758, 0.9376, 0.1052], ["O", 0.6853, 0.9454, 0.1524], ["O", 0.0969, 0.5333, 0.0264], ["O", 0.9377, 0.5952, 0.5923], ["Mg", 0.7088, 0.4395, 0.8918], ["O", 0.5511, 0.1696, 0.3826], ["Hf", 0.6726, 0.7511, 0.5147], ["O", 0.4413, 0.4281, 0.9876], ["O", 0.4976, 0.1141, 0.6102], ["Hf", 0.4936, 0.6057, 0.0641], ["O", 0.9253, 0.264, 0.9789], ["Hf", 0.4031, 0.0299, 0.7587], ["Mg", 0.5965, 0.1958, 0.7784], ["Hf", 0.2315, 0.24, 0.2867], ["Hf", 0.7734, 0.1828, 0.0262], ["Hf", 0.3142, 0.7496, 0.6153], ["O", 0.3194, 0.3401, 0.6587], ["O", 0.2992, 0.1868, 0.4429], ["Hf", 0.8992, 0.176, 0.5852], ["O", 0.0392, 0.9774, 0.0082], ["O", 0.5621, 0.3459, 0.6778], ["O", 0.7434, 0.8679, 0.387], ["O", 0.3824, 0.4278, 0.4248], ["O", 0.9796, 0.9328, 0.2543], ["O", 0.8841, 0.1183, 0.1624], ["O", 0.3104, 0.5836, 0.1129], ["Hf", 0.9921, 0.3984, 0.347], ["O", 0.2825, 0.9861, 0.9144], ["O", 0.0484, 0.2249, 0.3455], ["O", 0.4621, 0.7615, 0.9625], ["O", 0.5693, 0.4799, 0.1905], ["Mg", 0.1434, 0.6372, 0.1721], ["Mg", 0.9575, 0.4337, 0.9685], ["Mg", 0.8077, 0.6787, 0.0009], ["O", 0.1763, 0.77, 0.9102], ["Mg", 0.9922, 0.8909, 0.5936], ["O", 0.6943, 0.6335, 0.3537], ["O", 0.0377, 0.2469, 0.672], ["O", 0.8269, 0.809, 0.6312], ["O", 0.2627, 0.4581, 0.8618], ["Mg", 0.1326, 0.9476, 0.1688], ["O", 0.7775, 0.0087, 0.9506], ["Hf", 0.5936, 0.896, 0.9969], ["Mg", 0.5312, 0.7072, 0.7853], ["O", 0.6464, 0.2145, 0.1662], ["O", 0.0218, 0.5895, 0.31], ["O", 0.2181, 0.0868, 0.721], ["O", 0.5761, 0.5579, 0.8746], ["Mg", 0.7061, 0.4343, 0.5933], ["Hf", 0.6236, 0.0228, 0.4676], ["O", 0.6654, 0.62, 0.6364], ["Mg", 0.5471, 0.0684, 0.2181], ["Hf", 0.7602, 0.9477, 0.758], ["Hf", 0.1218, 0.9359, 0.8316], ["O", 0.8057, 0.4635, 0.7434], ["O", 0.655, 0.2791, 0.9306], ["O", 0.1813, 0.6119, 0.6576], ["Mg", 0.3323, 0.1296, 0.0193], ["Mg", 0.7518, 0.5196, 0.2025], ["O", 0.2657, 0.6745, 0.4341], ["Mg", 0.2624, 0.4718, 0.5588], ["O", 0.3622, 0.2742, 0.1464], ["O", 0.945, 0.6613, 0.8633], ["O", 0.7108, 0.785, 0.8501], ["Mg", 0.2015, 0.059, 0.537], ["Hf", 0.1795, 0.2835, 0.7789], ["O", 0.0525, 0.4323, 0.8031], ["O", 0.8352, 0.3852, 0.2685], ["Hf", 0.1247, 0.6031, 0.8478], ["O", 0.0133, 0.0473, 0.5101], ["O", 0.7585, 0.1249, 0.6973], ["O", 0.4736, 0.6903, 0.2495], ["Hf", 0.0827, 0.6392, 0.4807], ["Hf", 0.361, 0.8151, 0.3417], ["Mg", 0.9085, 0.7822, 0.3172], ["Hf", 0.8245, 0.6492, 0.7285], ["Hf", 0.4416, 0.4481, 0.7926], ["Hf", 0.5169, 0.545, 0.3671], ["O", 0.869, 0.3438, 0.5175], ["O", 0.4581, 0.9993, 0.0796], ["O", 0.6285, 0.9112, 0.6087], ["Mg", 0.9734, 0.4242, 0.6453], ["Hf", 0.4603, 0.2786, 0.5139], ["O", 0.781, 0.1239, 0.4342], ["O", 0.1028, 0.4444, 0.4895], ["Mg", 0.5326, 0.3227, 0.0912], ["O", 0.5141, 0.9303, 0.3405], ["O", 0.4169, 0.1904, 0.8533], ["O", 0.193, 0.1076, 0.1662], ["O", 0.1498, 0.3888, 0.2162], ["Hf", 0.258, 0.4152, 0.0504], ["Mg", 0.7083, 0.2708, 0.3341], ["O", 0.4891, 0.7137, 0.4863], ["O", 0.3057, 0.9064, 0.4982], ["O", 0.6098, 0.4003, 0.444], ["Mg", 0.0474, 0.1663, 0.0614], ["O", 0.0155, 0.7933, 0.448], ["O", 0.2475, 0.8214, 0.1945], ["Mg", 0.9394, 0.0834, 0.3373], ["Mg", 0.3108, 0.8389, 0.0077], ["O", 0.4089, 0.5945, 0.6997], ["O", 0.6452, 0.7192, 0.0826], ["O", 0.7999, 0.506, 0.026], ["O", 0.149, 0.8415, 0.6709], ["O", 0.881, 0.7594, 0.1377]]}, "run_times": ["r²SCAN and HSE06 on the channel's crystal in our DFT code (4 atoms): 11 s on 16 vCPUs (Intel Xeon).", "melt, quench and vibrations of the glass with PET-MAD, 6 runs (110 atoms): 1,648 to 2,528 s each on 4 vCPUs (AMD EPYC).", "r²SCAN relaxation of the glass in our DFT code, 6 runs (110 atoms): 123 to 495 s each on 16 vCPUs (AMD EPYC, Intel Xeon).", "levels of the glass in our DFT code, once with HSE06 and twice with dielectric-dependent PBE0, 6 runs (110 atoms): 381 to 506 s each on 16 vCPUs (AMD EPYC).", "melt and quench of the insulator on the channel with PET-MAD, 10 runs (292 atoms): 868 to 1,559 s each on 16 vCPUs (AMD EPYC, Intel Xeon).", "r²SCAN relaxation of the stack in our DFT code, 10 runs (382 atoms): 396 to 1,047 s each on 16 vCPUs (AMD EPYC, Intel Xeon)."]}